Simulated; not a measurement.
{"formula": "WMoF6", "space_group": "R-3", "property": "refractive index and optical absorption", "method": {"name": "r²SCAN+U by independent particles, moved to HSE06's gap, without excitons, local fields, phonons or spin–orbit coupling", "program": "dft", "known_error": "We have no test on magnets, and in our tests on 54 other crystals with direct gaps over 1.2 eV, it missed the refractive index measured below the gap by 3% on average."}, "notes": ["In a magnet one shift for all transitions is crude, and those within an ion's own shell, which colour many such crystals, are missing. If p, d or f levels of W form a band edge, spin–orbit coupling mixes them, which can brighten a weak or forbidden transition, though not one that parity forbids.", "Spin–orbit coupling, which is left out, may change the gap and this spectrum.", "The onsets share the error of HSE06's gap. In our one test on a magnet of a 4d or 5d metal HSE06's gap was about 2 eV wider than the measured one, and in 44 magnetic insulators of 3d metals it missed by 0.7 eV on average.", "Coordinates of k are in the reciprocal axes of the conventional cell.", "The remaining notes are on the crystal's structure and ground state.", "The gap in r²SCAN+U may be too narrow, but a U on Mo or W can also open a gap in a crystal that is really a metal.", "The magnetic orders were compared without spin–orbit coupling, which is strong on W, and can change which is lowest.", "r²SCAN+U can choose the wrong magnetic order, or give one to a crystal that really has none."], "values": {"refractive_index_at_long_wavelengths": 1.67, "electronic_permittivity": 2.79, "refractive_index_at_589_nm": 1.71, "refractive_index_at_589_nm_by_polarisation": {"across c": 1.7, "along c": 1.73}, "birefringence_at_long_wavelengths": 0.024, "birefringence_at_589_nm": 0.03, "abbe_number": 23, "onset_of_direct_absorption_at_1_per_μm_eV": 3.38, "onset_above_band_gap_eV": 0.18, "onset_of_direct_absorption_at_10_per_μm_eV": 3.6, "direct_absorption_at_589_nm_per_μm": 0, "efficiency_of_an_ideal_solar_cell_0.5_μm_thick_by_direct_absorption_percent": 1.7}, "structure": {"cell": {"a": 5.159, "c": 14.804}, "sites": [["W", "3a", 0, 0, 0], ["Mo", "3b", 0, 0, 0.5], ["F", "18f", -0.0006, 0.3571, 0.2493]], "relaxed_in": "r²SCAN+U (U = 3 eV on W and 2.7 eV on Mo)", "starting_structure": "a calculated one from the Alexandria database"}, "ground_state": {"method": "r²SCAN+U", "program": "dft", "energy_above_hull_meV_per_atom": 0, "magnetic_order": "ferrimagnetic"}, "notes_on_the_results": {"notes": ["Every transition is moved down by 0.77 eV, which makes the least direct gap 3.33 eV, as in HSE06. The band gap in HSE06 is 3.20 eV, and without phonons nothing is absorbed between the two.", "The transition across r²SCAN+U's least direct gap, at a point near k = (0.28, −0.27, 0.58), is weak: its Kane energy 2|p|²/m is 0.05 eV, as a mean over polarisations (0.04 across c and 0.07 along c). No transition at that point up to 3.0 eV higher has a mean Kane energy of 1 eV.", "The polarisations' onsets lie close together: their spread, from where one reaches 1 per μm to where all do, is 0.02 eV.", "Up to 10 eV, the mean ε₂, smoothed, has 5 peaks, of which the lowest in energy and the most prominent are 1.3 at 3.7 eV, 0.82 at 5.5 eV, 2.6 at 8.0 eV and 4.6 at 9.1 eV.", "Sunlight (AM1.5G) offers 1.1 mA/cm² above the band gap of 3.20 eV, of which a film 500 nm thick on a mirror, with no reflection at its front, absorbs 0.7 by direct transitions. With only the radiative loss of a perfect absorber with that gap, a film's efficiency would be 1.7%."]}, "run_times": {"this_property": ["HSE06 single point with band energies (8 atoms, 4×4×4 k-mesh, bands at 2 k-points, spin-polarised): 18 s on 16 vCPUs (AMD EPYC).", "PBEsol+U single point (8 atoms, 25 k-points, spin-polarised): 4 s on 4 vCPUs (AMD EPYC).", "HSE06 single point (8 atoms, 4×4×4 k-mesh, spin-polarised): 25 s on 16 vCPUs (AMD EPYC).", "r²SCAN+U single point with independent-particle optics, 2 runs (8 atoms, 7×7×7 k-mesh, spin-polarised): 22 s (1 k-point for the optics, 25 empty bands) and 9.4 min (35 empty bands) on 4 vCPUs (AMD EPYC).", "Together these used 51 vCPU-minutes."]}}